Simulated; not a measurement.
{"formula": "Na3FeH7", "space_group": "P4_2/mnm", "property": "orbital make-up of the electronic states", "method": {"name": "r²SCAN, with Löwdin's projections of the states", "program": "our DFT code", "known_error": "In our tests on 61 crystals, our DFT code and VASP agreed within 0.05 eV on a centre and 1 point on a share nine times in ten, but another choice of orbitals often changes a share by 10 to 60% of itself, and typically moves a centre by 0.1 eV, or by 0.3 for an early metal's d and 0.7 for a metal's p."}, "notes": ["Our DFT code projects the states on free atoms' orbitals, made orthogonal by Löwdin's method, and our own script averages over energy, so counts and shares are approximate.", "A shell's centre is the mean energy of the middle 80% of its filled states, over all its element's atoms, and its marks are the means around their 10% and 90% points. Its count includes its share of the bonds, so a formally empty shell has one too.", "Energies are from the valence-band top, and states are counted down to −12 eV. A shell may have gaps between its marks, so its centre is a mean and needn't be a level. Weight in a distant band can pull a mark far out, and the centre too.", "The shares of the highest filled and the lowest empty state are means over any states that are degenerate with them. Those within 0.3 eV can differ, since a flatter band nearby can outweigh that state.", "The rest of the states lies in shells that aren't named, such as most elements' outer s, or in no orbital, as between the atoms. Most metals' empty p shells aren't projected on, so their neighbours' counts and shares take in part of that weight.", "The remaining notes are on the crystal's structure and ground state.", "The gap in r²SCAN is typically 20 to 30% too narrow, by our tests."], "caution": "The crystal's structure or ground state is in some doubt; see the notes after the results.", "values": {"filled_shells": {"Fe 3d": {"electrons_per_atom": 7.1, "centre_eV": -1.28, "lower_mark_eV": -3.2, "upper_mark_eV": 0.0}, "H 1s": {"electrons_per_atom": 1.3, "centre_eV": -3.42, "lower_mark_eV": -6.4, "upper_mark_eV": -2.4}}, "shares_within_0.3_eV_of_the_valence_band_top_percent": {"Fe 3d": 95, "H 1s": 1, "the rest": 4}, "shares_within_0.3_eV_of_the_conduction_band_bottom_percent": {"Fe 3d": 44, "H 1s": 32, "the rest": 24}, "shares_of_the_highest_filled_state_percent": {"Fe 3d": 98, "the rest": 2}, "shares_of_the_lowest_empty_state_percent": {"Fe 3d": 47, "H 1s": 33, "the rest": 20}}, "structure": {"cell": {"a": 9.223, "c": 5.059}, "sites": [["Na", "4f", 0.1155, 0.1155, 0], ["Na", "8i", 0.2001, 0.4664, 0], ["Fe", "4g", 0.2013, 0.7987, 0], ["H", "4g", 0.3182, 0.6818, 0], ["H", "8i", 0.0722, 0.6803, 0], ["H", "8j", 0.259, 0.259, 0.2206], ["H", "8j", 0.3907, 0.3907, 0.3087]], "relaxed_in": "r²SCAN", "starting_structure": "a calculated one from the Open Quantum Materials Database"}, "ground_state": {"method": "r²SCAN", "program": "our DFT code", "energy_above_hull_meV_per_atom": 0, "magnetic_order": "none"}, "notes_on_the_results": {"notes": ["The remaining notes are on the crystal's structure and ground state.", "Learned potentials relaxed some other structures of this formula and put them higher, and DFT didn't calculate them, so one may still be lower."]}, "run_times": {"this_property": ["Our DFT code, r²SCAN single point with density of states (44 atoms, 45 k-points, 396-point k-mesh for the density of states): 20 s on 16 vCPUs (AMD EPYC)."]}}